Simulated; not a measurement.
{"formula": "CaZn(AsO4)F", "space_group": "C2/c", "property": "Seebeck coefficient against doping and temperature", "of": {"carriers": "electrons"}, "method": {"name": "Boltzmann equation at a constant relaxation time, on r²SCAN's bands with spin–orbit coupling", "program": "The DFT code and BoltzTraP2 26.3.1", "known_error": "In our only tests with gaps over 1 eV in r²SCAN, on three oxides and TiCoSb, whose gaps reach 2.2 eV, it fell short of all 14 measured coefficients, typically by a third."}, "notes": ["BoltzTraP2 interpolated the bands from 263 k-points that symmetry leaves distinct, and misses further points near the edges by about 1 meV.", "Each mass is that of one parabolic band with as many electrons and the same conductivity or Seebeck coefficient.", "The values without an axis are for grains of all orientations side by side. In so low a symmetry the axes are the conductivity's principal ones, which are found anew at each doping and temperature.", "While one sign of carrier conducts, the coefficient depends on how the relaxation time changes with energy, and not on its length. The second set of values has scattering in proportion to the density of states, which in doped crystals missed measurements by more, nearly always falling short, and sometimes had the wrong sign.", "The highest power factor is sought among the dopings of 10¹⁷ to 10²¹ per cm³ that give the coefficient the carriers' own sign, and leave the Fermi level within 0.5 eV of the gap.", "Doping only moves the Fermi level in the static crystal's bands, which is crude at 10²¹ per cm³. Phonon drag and polarons are left out, and whether the crystal can be so doped or so heated isn't calculated.", "The remaining notes are on the crystal's structure and ground state.", "The gap in r²SCAN is typically 20 to 30% too narrow, by our tests."], "caution": "Some of these results are doubtful; see the notes after them.", "values": {"net_doping_per_cm3": [1e+18, 1e+19, 1e+20, 1e+21], "seebeck_coefficient_microvolt_per_K": {"300 K": [-384, -195, -59, null], "600 K": [-474, -279, -110, null], "900 K": [-528, -331, -151, null]}, "seebeck_coefficient_with_scattering_by_density_of_states_microvolt_per_K": {"300 K": [-334, -153, -37, null], "600 K": [-425, -232, -74, null], "900 K": [-477, -281, -107, null]}, "seebeck_coefficient_by_axis_microvolt_per_K": {"best conducting": {"300 K": [-384, -195, -60, null], "600 K": [-474, -280, -111, null], "900 K": [-528, -332, -151, null]}, "second": {"300 K": [-384, -195, -59, null], "600 K": [-474, -279, -110, null], "900 K": [-528, -331, -150, null]}, "third": {"300 K": [-384, -195, -59, null], "600 K": [-474, -279, -110, null], "900 K": [-528, -331, -151, null]}}, "conductivity_over_relaxation_time_1e18_per_ohm_m_s": {"300 K": [0.065, 0.64, 6.1, null], "600 K": [0.063, 0.63, 6.0, null], "900 K": [0.061, 0.61, 5.9, null]}, "conductivity_over_relaxation_time_by_axis_1e18_per_ohm_m_s": {"best conducting": {"300 K": [0.067, 0.66, 6.3, null], "600 K": [0.065, 0.65, 6.2, null], "900 K": [0.063, 0.63, 6.1, null]}, "second": {"300 K": [0.067, 0.66, 6.3, null], "600 K": [0.065, 0.64, 6.2, null], "900 K": [0.062, 0.62, 6.0, null]}, "third": {"300 K": [0.061, 0.61, 5.8, null], "600 K": [0.059, 0.59, 5.6, null], "900 K": [0.057, 0.57, 5.5, null]}}, "fermi_level_above_the_conduction_band_bottom_eV": {"300 K": [-0.05, 0.02, 0.17, null], "600 K": [-0.15, -0.03, 0.16, null], "900 K": [-0.28, -0.1, 0.14, null]}, "conductivity_mass_in_electron_masses": {"300 K": [0.43, 0.44, 0.46, null], "600 K": [0.45, 0.45, 0.47, null], "900 K": [0.46, 0.46, 0.48, null]}, "seebeck_mass_in_electron_masses": {"300 K": [0.43, 0.43, 0.43, null], "600 K": [0.43, 0.43, 0.44, null], "900 K": [0.43, 0.44, 0.44, null]}, "highest_power_factor_over_relaxation_time_1e10_W_per_m_K2_s": {"300 K": 2.7, "600 K": 7.5, "900 K": 13}, "doping_at_that_power_factor_per_cm3": {"300 K": 3e+19, "600 K": 7e+19, "900 K": 1e+20}, "seebeck_coefficient_at_that_power_factor_microvolt_per_K": {"300 K": -130, "600 K": -134, "900 K": -135}, "gap_of_these_bands_eV": 4.01}, "structure": {"cell": {"a": 6.704, "b": 9.008, "c": 7.139, "beta": 113.96}, "sites": [["Ca", "4e", 0, 0.3359, 0.25], ["Zn", "4a", 0, 0, 0], ["As", "4e", 0, 0.6801, 0.25], ["O", "8f", 0.1165, 0.2155, 0.6241], ["O", "8f", 0.1771, 0.4369, 0.9255], ["F", "4e", 0, 0.0888, 0.25]], "relaxed_in": "r²SCAN", "starting_structure": "a calculated one from the Open Quantum Materials Database"}, "ground_state": {"method": "r²SCAN", "program": "dft", "energy_above_hull_meV_per_atom": 11, "magnetic_order": "none"}, "notes_on_the_results": {"notes": ["The bands have a gap of 4.01 eV, against a gap of 4.01 eV without spin–orbit coupling.", "Within 0.3 eV of their bottom, the conduction bands have minima at Γ (one valley).", "A null Seebeck coefficient at one doping is where the Fermi level would lie over 0.5 eV beyond the gap, which wasn't calculated."]}, "run_times": {"this_property": ["r²SCAN+SOC single point with band energies, 3 runs (16 atoms, 48 k-points): from 23 s (bands at 63 k-points) to 71 s (bands at 207 k-points) on 16 vCPUs (Intel Xeon), summing to 1.9 min.", "BoltzTraP2, band interpolation and Boltzmann transport (16 atoms, 11 bands, 263 irreducible k-points): 9 s on 4 vCPUs (AMD EPYC).", "BoltzTraP2, band interpolation and search for valleys (16 atoms, 11 bands, 263 irreducible k-points): 4 s on 4 vCPUs (AMD EPYC).", "Together these used 32 vCPU-minutes."]}}